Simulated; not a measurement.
{"property": "binding energies and charge levels of a defect pair", "host": "orthorhombic Si₂N₂O", "formula": "Si2N2O", "space_group": "Cmc2_1", "defect": "N on a site of O next to an interstitial H", "symbol": "N_O–H_i", "method": "The defects' values and the gaps are calculated by DFT, and not measured. The main ones are the hybrid HSE06's, with PBE0's and r²SCAN's beside them where those were obtained. The program is the DFT code, a plane-wave PAW code, at 420 eV, with one mean-value k-point in each supercell. In every functional the cell is held at r²SCAN's lattice, and the host's sites and the distances between them are r²SCAN's. At each charge r²SCAN relaxed many starts in the small cell (sites, bonds made or broken, spins and random moves), and the best of those in the main cell. HSE06 then relaxed the best few at the charges that might be stable, with further starts where a carrier might settle on one atom. PBE0, whose gap is wider, relaxed HSE06's lowest states again. Charged cells have Kumagai and Oba's correction (Phys. Rev. B 89, 195205), by our own code, with the static permittivity. Band edges are the perfect crystal's in the same functional, a hybrid's from a coarse mesh plus r²SCAN's change to a fine one, and they aren't shifted to the measured gap. As a check of the size, r²SCAN's lowest structures were relaxed again in the large cell. There is no spin–orbit coupling, dispersion term or vibrational energy. Each run's spin is collinear and fixed. Open shells with no net spin were tried only on dangling bonds in a covalent crystal, or where some moments had turned over by themselves. Holes on separate anions were mostly tried only with parallel spins, so their net spin is undecided.", "known_error": "Against 60 measured levels of pairs, most of them in Si and none a deep one in an oxide, this method's HSE06 missed by 0.09 eV on average and by at most 0.42, so close levels or spins may be in the wrong order, and 14 of the 60 came out metastable or at or beyond a band's edge. Against 18 measured binding energies HSE06 missed by 0.21 eV on average and by at most 0.74, nearly always binding too strongly. Other functionals' values weren't checked against measurements. Levels in wide-gap oxides and nitrides are probably less sure, since they move with the share of exact exchange. The large cell moved about 95% of r²SCAN's levels and bindings by 0.09 eV or less, though it tends to move a layered host's further. Searching 61 defects again, with three times the random moves, found a lower state in HSE06 for 5 of them, by 0.2 to 0.5 eV, and at 7 of 183 stable charges.", "definitions": "The two parts are nearest neighbours of their kinds of site, and an interstitial lies beside its partner or on an atom beside it. A binding energy is the separate parts' energy less the pair's, so it's positive where they attract. At a fixed charge the parts share it in the cheapest way that their counted states allow, which may leave a hole (h⁺) or an electron (e⁻) to the crystal. At a given Fermi level each has its own stable charge, and electrons come and go at that level. A neutral defect is the lowest of its neutral state and its charged ones with their carriers given to the crystal, at the band's edge or self-trapped. Each charge has the lowest sites, shape and spin that were found for it, so a level may join states on unlike sites. Levels are thermodynamic. Stable charges, structures and unlabelled values are HSE06's. A level at or just beyond an edge is of a localised state, and may lie inside the real gap, above all where HSE06's is too narrow. Another functional's values are for the same charges, from its own valence band, and may lie outside its own gap. They're left out where no such state was obtained in it, or its lowest isn't counted. A state isn't counted if a carrier has over 30% of its weight spread on the far half of the atoms, so shallow, hydrogen-like levels are missing, and such a donor or acceptor shows as charged across the gap. Nor is one in which the host breaks down at an extreme charge, by joining its anions with more holes than the parts bring or by further atoms leaving their sites, though most that have a milder charge's shape do count, as do most pairs with v_O at +2. Such states weren't searched in full. A state's energy is its cell's less the perfect cell's, with its electrons exchanged at the valence band's top and no reservoir for its atoms. Its nearest atoms are in Å from its middle. An atom's moment is the spin in its share of the cell, which can be a neighbour's dangling bond's. A small v is a vacancy.", "notes_with_values_in_HSE06_unless_they_name_another_method": ["Some of these results are doubtful; see the notes after them."], "band_gap_eV": {"HSE06": 6.61, "PBE0": 7.36, "r2SCAN": 5.61}, "binding_energies": {"at_fixed_charge": [{"reaction": "N_O(0) + H_i(+1) → N_O–H_i(+1)", "binding_eV": {"HSE06": 0.79, "PBE0": 0.77, "r2SCAN": 0.12, "r2SCAN_in_the_large_cell": 0.12}}, {"reaction": "N_O(-1) + H_i(+1) → N_O–H_i(0)", "binding_eV": {"HSE06": 2.89, "PBE0": 2.89, "r2SCAN": 2.83, "r2SCAN_in_the_large_cell": 2.84}}, {"reaction": "N_O(-1) + H_i(-1) → N_O–H_i(-2)", "binding_eV": {"HSE06": -0.52, "PBE0": -0.52, "r2SCAN": -0.54, "r2SCAN_in_the_large_cell": -0.55}}], "by_fermi_level_in_HSE06": [{"fermi_level": "the valence band's top", "reaction": "N_O(+1) + H_i(+1) + e⁻ → N_O–H_i(+1)", "binding_eV": {"HSE06": 0.5}}, {"fermi_level": "mid-gap", "reaction": "N_O(-1) + H_i(+1) → N_O–H_i(0)", "binding_eV": {"HSE06": 2.89}}, {"fermi_level": "the conduction band's bottom", "reaction": "N_O(-1) + H_i(-1) → N_O–H_i(-2)", "binding_eV": {"HSE06": -0.52}}], "between_neutral_defects_in_HSE06": {"binding_eV": {"HSE06": 5.18}, "with_their_carriers_in_the_crystal": []}}, "stable_charges_in_HSE06": [1, 0, -2], "charge_transition_levels": [{"transition": "(+1/0)", "above_valence_band_eV": {"HSE06": 0.03, "PBE0": 0.4, "r2SCAN": -1.22, "r2SCAN_in_the_large_cell": -1.23}, "below_conduction_band_in_HSE06_eV": 6.58}, {"transition": "(0/-2)", "above_valence_band_eV": {"HSE06": 5.52, "PBE0": 5.91, "r2SCAN": 4.79, "r2SCAN_in_the_large_cell": 4.8}, "below_conduction_band_in_HSE06_eV": 1.08}], "levels_of_metastable_charges_between": [{"transition": "(-1/-2)", "above_valence_band_eV": {"HSE06": 4.29, "r2SCAN": 3.61}, "below_conduction_band_in_HSE06_eV": 2.32}], "parts_alone": {"N_O": {"stable_charges_in_HSE06": [1, 0, -1], "charge_transition_levels": [{"transition": "(+1/0)", "above_valence_band_eV": {"HSE06": 0.29, "PBE0": 0.67, "r2SCAN": -0.16, "r2SCAN_in_the_large_cell": -0.16}, "below_conduction_band_in_HSE06_eV": 6.32}, {"transition": "(0/-1)", "above_valence_band_eV": {"HSE06": 2.12, "PBE0": 2.51, "r2SCAN": 1.49, "r2SCAN_in_the_large_cell": 1.5}, "below_conduction_band_in_HSE06_eV": 4.48}]}, "H_i": {"stable_charges_in_HSE06": [1, -1], "charge_transition_levels": [{"transition": "(+1/-1)", "above_valence_band_eV": {"HSE06": 3.82, "PBE0": 4.21, "r2SCAN": 3.11, "r2SCAN_in_the_large_cell": 3.1}, "below_conduction_band_in_HSE06_eV": 2.78}], "levels_of_metastable_charges_between": [{"transition": "(+1/0)", "above_valence_band_eV": {"HSE06": 4.41, "r2SCAN": 3.59}, "below_conduction_band_in_HSE06_eV": 2.19}, {"transition": "(0/-1)", "above_valence_band_eV": {"HSE06": 3.23, "r2SCAN": 2.62}, "below_conduction_band_in_HSE06_eV": 3.38}]}}, "states": [{"method": "HSE06", "charge": 2, "stable_for_fermi_levels_eV": null, "net_spin_μB": 0, "structure": "One H lies between the sites, with 1 N at 1.03 Å. One N lies 0.37 Å from a 2-fold site of O, with 2 Si at 1.72 Å. Those two atoms are 2.50 Å apart.", "energy_eV": {"HSE06": 169.306}, "of_which_Kumagai_Oba_correction_eV": 1.029}, {"method": "HSE06", "charge": 1, "stable_for_fermi_levels_eV": [0.0, 0.03], "net_spin_μB": 1, "structure": "One N lies 0.33 Å from a 2-fold site of O, with 1 H at 1.03 Å and 2 Si at 1.78 Å. One H lies between the sites, with 1 N at 1.03 Å. Those two atoms are 1.03 Å apart. Its largest moments, in μB, are 0.60 on N.", "energy_eV": {"HSE06": 167.568}, "of_which_Kumagai_Oba_correction_eV": 0.282, "nearest_atoms": ["N 0.00 0.48 0.17", "H 0.00 -0.48 -0.17", "Si 1.70 1.03 0.18", "Si -1.70 1.03 0.17"], "next_state_found": {"method": "HSE06", "higher_by_eV": {"HSE06": 0.68}, "net_spin_μB": 1, "structure": "One H lies between the sites, with 1 N at 1.03 Å. One N lies on a 2-fold site of O, with 2 Si at 1.70 to 1.71 Å. Those two atoms are 2.48 Å apart. Its largest moments, in μB, are 0.82 on N."}}, {"method": "HSE06", "charge": 0, "stable_for_fermi_levels_eV": [0.03, 5.52], "net_spin_μB": 0, "structure": "One N lies on a 2-fold site of O, with 1 H at 1.01 Å and 2 Si at 1.71 Å. One H lies between the sites, with 1 N at 1.01 Å. Those two atoms are 1.01 Å apart.", "energy_eV": {"HSE06": 167.597}, "of_which_Kumagai_Oba_correction_eV": 0, "nearest_atoms": ["N 0.00 0.46 -0.22", "H 0.00 -0.46 0.22", "Si -1.60 0.94 -0.56", "Si 1.60 0.94 -0.55"]}, {"method": "HSE06", "charge": -1, "stable_for_fermi_levels_eV": null, "net_spin_μB": 1, "structure": "One N lies 0.51 Å from a 2-fold site of O, with 1 H at 1.03 Å and 2 Si at 1.70 Å. One H lies between the sites, with 1 N at 1.03 Å. Those two atoms are 1.03 Å apart. Its largest moments, in μB, are 0.23 on Si and 0.22 on Si.", "energy_eV": {"HSE06": 174.356}, "of_which_Kumagai_Oba_correction_eV": 0.239}, {"method": "HSE06", "charge": -2, "stable_for_fermi_levels_eV": [5.52, 6.61], "net_spin_μB": 0, "structure": "One N lies on a 2-fold site of O, with 2 Si at 1.61 Å. One H lies between the sites, with 1 Si at 1.50 Å. Those two atoms are 2.48 Å apart.", "energy_eV": {"HSE06": 178.644}, "of_which_Kumagai_Oba_correction_eV": 0.987, "nearest_atoms": ["N -0.38 0.93 -0.73", "H 0.38 -0.93 0.73", "Si 0.98 -2.19 1.28", "Si -1.91 1.30 -1.03", "Si 1.16 1.29 -1.03", "O -0.51 -2.52 1.95", "N 2.21 -1.27 2.16", "N 1.57 -2.67 -0.34"], "next_state_found": {"method": "HSE06", "higher_by_eV": {"HSE06": 0.27}, "net_spin_μB": 0, "structure": "One N lies on a 2-fold site of O, with 2 Si at 1.62 to 1.63 Å. One H lies between the sites, with 1 Si at 1.55 Å. Those two atoms are 2.62 Å apart."}}], "search": {"charges_tried": [-4, -3, -2, -1, 0, 1, 2], "r2SCAN_relaxations_in_the_small_cell": 440, "r2SCAN_relaxations_in_the_main_cell": 47, "HSE06_relaxations": 18}, "host_crystal": {"lattice": "relaxed in r²SCAN", "primitive_cell_Å": ["0.0000 0.0000 4.8561", "4.4422 2.7507 0.0000", "-4.4422 2.7507 0.0000"], "atoms_Å": ["Si -2.8714 3.5795 4.8557", "Si 2.8714 1.9219 2.4276", "Si 2.8714 3.5795 4.8557", "Si -2.8714 1.9219 2.4276", "O 0.0000 1.1598 0.2482", "O 0.0000 4.3416 2.6763", "N -2.5025 3.4336 3.1812", "N 2.5025 2.0679 0.7531", "N 2.5025 3.4336 3.1812", "N -2.5025 2.0679 0.7531"], "static_permittivity_in_r2SCAN_xx_yy_zz": [5.3, 6.1, 6.4], "supercells": {"small": {"atoms": 80, "nearest_image_Å": 10.4}, "main": {"atoms": 160, "nearest_image_Å": 13.5, "matrix": [[-2, 2, 1], [-2, -2, -1], [0, -2, 1]], "k_point": [0.23, 0.27, -0.25]}, "large": {"atoms": 320, "nearest_image_Å": 17.2}}}, "notes_on_the_results": {"notes_with_values_in_HSE06_unless_they_name_another_method": ["H_i(-3) has a state in which atoms of the host have left their sites to take the further electrons, which isn't counted. It would lie under the more positive charges for a Fermi level above 6.51 eV."]}, "run_times": ["search of many r²SCAN relaxations, four at a time, in the small cell, 10 runs (80 to 81 atoms): 679 to 1,849 s each on 16 vCPUs (AMD EPYC).", "r²SCAN relaxation, in the main cell, 48 runs: 28 to 274 s each on 8 vCPUs (AMD EPYC).", "HSE06 band edges, in the primitive cell (10 atoms): 25 s on 32 vCPUs (AMD EPYC).", "r²SCAN band edges, in the primitive cell, 2 runs (10 atoms): 5 to 22 s each on 32 vCPUs (AMD EPYC).", "HSE06 relaxation, in the main cell, 19 runs: 6 to 18 s each on one H100.", "HSE06 relaxation, in the main cell, which ended unfinished: 24 s on one H100.", "r²SCAN relaxation, in the large cell, 4 runs: 4 to 7 s each on one H100.", "PBE0 relaxation, in the main cell, 4 runs: 5 to 9 s each on one H100.", "PBE0 band edges, in the primitive cell (10 atoms): 18 s on 32 vCPUs (AMD EPYC)."]}